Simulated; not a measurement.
{"formula": "K3As11", "space_group": "Pbcn", "property": "electric field gradients and quadrupole couplings", "method": {"name": "r²SCAN+rVV10", "program": "dft", "known_error": "In our tests on 74 crystals, 83 quadrupole couplings of various elements lay typically 10% from the measured ones, and within 25% four times in five, though small ones can be far off."}, "notes": ["The gradients are for atoms at rest. Vzz is the tensor's principal value of largest size. A coupling is the size of eQVzz/h, for the isotope's tabulated quadrupole moment Q (Stone, IAEA, INDC(NDS)-0833, 2021). A site's number counts its element's sites in the structure's order.", "The remaining notes are on the crystal's structure and ground state.", "The gap in r²SCAN+rVV10 is typically 20 to 30% too narrow, by our tests."], "structure": {"cell": {"a": 10.944, "b": 14.399, "c": 10.652}, "sites": [["K", "4c", 0, 0.2082, 0.25], ["K", "8d", 0.2333, 0.4853, 0.0895], ["As", "4c", 0, 0.9793, 0.25], ["As", "8d", 0.0249, 0.3608, 0.487], ["As", "8d", 0.0824, 0.1299, 0.8974], ["As", "8d", 0.0859, 0.3911, 0.8238], ["As", "8d", 0.1059, 0.2148, 0.554], ["As", "8d", 0.1904, 0.2446, 0.7655]], "relaxed_in": "r²SCAN+rVV10", "starting_structure": "a calculated one from the Materials Project"}, "values": {"sites": {"K1": {"Vzz_1e21_V_per_m2": -0.46, "asymmetry": 0.43, "isotope": "39K", "quadrupole_coupling_size_MHz": 0.672, "highest_NQR_line_MHz": 0.346}, "K2": {"Vzz_1e21_V_per_m2": -1.77, "asymmetry": 0.54, "isotope": "39K", "quadrupole_coupling_size_MHz": 2.57, "highest_NQR_line_MHz": 1.35}, "As1": {"Vzz_1e21_V_per_m2": -32.1, "asymmetry": 0.63, "Vzz_axis": "at 87° to its shortest bond (to As)", "isotope": "75As", "quadrupole_coupling_size_MHz": 241, "highest_NQR_line_MHz": 128}, "As2": {"Vzz_1e21_V_per_m2": -33.4, "asymmetry": 0.5, "Vzz_axis": "at 85° to its shortest bond (to As)", "isotope": "75As", "quadrupole_coupling_size_MHz": 251, "highest_NQR_line_MHz": 131}, "As3": {"Vzz_1e21_V_per_m2": -19.6, "asymmetry": 0.31, "Vzz_axis": "at 56° to its shortest bond (to As)", "isotope": "75As", "quadrupole_coupling_size_MHz": 147, "highest_NQR_line_MHz": 74.9}, "As4": {"Vzz_1e21_V_per_m2": -20.1, "asymmetry": 0.32, "Vzz_axis": "at 53° to its shortest bond (to As)", "isotope": "75As", "quadrupole_coupling_size_MHz": 151, "highest_NQR_line_MHz": 76.9}, "As5": {"Vzz_1e21_V_per_m2": -19.7, "asymmetry": 0.19, "Vzz_axis": "at 54° to its shortest bond (to As)", "isotope": "75As", "quadrupole_coupling_size_MHz": 148, "highest_NQR_line_MHz": 74.6}, "As6": {"Vzz_1e21_V_per_m2": -15.7, "asymmetry": 0.12, "Vzz_axis": "along a", "isotope": "75As", "quadrupole_coupling_size_MHz": 118, "highest_NQR_line_MHz": 59.1}}}, "ground_state": {"method": "r²SCAN+rVV10", "program": "dft", "energy_above_hull_meV_per_atom": 0, "magnetic_order": "none"}, "notes_on_the_results": {"notes": ["By Löwdin's projections, As1's p orbital along the axis of Vzz holds 1.68 electrons, and the two across it 1.03 each on average; As2's p orbital along the axis of Vzz holds 1.67 electrons, and the two across it 1.01 each on average; As4's p orbital along the axis of Vzz holds 1.37 electrons, and the two across it 0.98 each on average. These counts move charge from anions to cations, so they compare only between sites with like neighbours, and to about 0.03 electron. In our tests such counts followed large changes of a gradient, but not always those of about 10%."]}, "run_times": {"this_property": ["r²SCAN+rVV10 single point with electric field gradients (56 atoms, 24 k-points): 83 s on 16 vCPUs (Intel Xeon).", "r²SCAN+rVV10 single point (56 atoms, 24 k-points): 71 s on 16 vCPUs (AMD EPYC).", "Together these used 41 vCPU-minutes."]}}